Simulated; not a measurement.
{"formula": "YCo2In", "space_group": "Pmma", "property": "Raman spectrum", "method": {"name": "harmonic modes at Γ, from force constants by displacements in r²SCAN", "program": "The DFT code, with our own scripts for the modes and their symmetries", "known_error": "In our tests on 8 metals, half of 23 measured Raman lines were met within 2.1%, but three were 13 to 15% off; none of those crystals had an imaginary mode at Γ."}, "notes": ["The lines' areas aren't calculated.", "Scattering by magnons is left out.", "A negative frequency is an imaginary one.", "The k-points can move a metal's low modes far: in our tests a denser mesh raised one by half in one metal, and made a large imaginary one real in another.", "Wavevectors q are in the reciprocal axes of the conventional cell.", "The remaining notes are on the crystal's structure and ground state.", "r²SCAN puts the magnetic metals Cr, Fe and Co too low in energy beside many of their compounds, so one that has been made can seem unstable, most of all where that element is among its competing phases.", "r²SCAN can give a metal moments that are too large, or that the real one lacks, and can choose the wrong order."], "caution": "Some of these results are doubtful; see the notes after them.", "values": {"lines_allowed_by_symmetry": 9, "strongest_line_cm-1": null, "strongest_line_percent_of_area": null, "strongest_line_efficiency_1e-9_per_cm_per_sr": null, "total_efficiency_1e-9_per_cm_per_sr": null, "lines": [{"frequency_cm-1": -76, "symmetry": "B2g", "kinetic_energy_and_motion": "Co 63%, Y 29%"}, {"frequency_cm-1": 88, "symmetry": "B3g", "kinetic_energy_and_motion": "In 53%, Y 45%"}, {"frequency_cm-1": 101, "symmetry": "B2g", "kinetic_energy_and_motion": "In 72%, Co 21%"}, {"frequency_cm-1": 102, "symmetry": "Ag", "kinetic_energy_and_motion": "In 73%, Y 20%"}, {"frequency_cm-1": 123, "symmetry": "B3g", "kinetic_energy_and_motion": "Y 54%, In 45%"}, {"frequency_cm-1": 171, "symmetry": "Ag", "kinetic_energy_and_motion": "Y 79%, In 21%"}, {"frequency_cm-1": 192, "symmetry": "Ag", "kinetic_energy_and_motion": "Co 92%"}, {"frequency_cm-1": 193, "symmetry": "B2g", "kinetic_energy_and_motion": "Y 65%, In 20%, Co 15%"}, {"frequency_cm-1": 215, "symmetry": "B3g", "kinetic_energy_and_motion": "Co 98%"}], "optical_modes_by_where_symmetry_allows_them": {"Raman": "3Ag + 3B2g + 3B3g", "infrared": "4B1u + 3B2u + 4B3u", "neither Raman nor infrared": "Au"}}, "structure": {"cell": {"a": 4.982, "b": 4, "c": 7.289}, "sites": [["Y", "2e", 0.25, 0, 0.2917], ["Co", "2b", 0, 0.5, 0], ["Co", "2e", 0.25, 0, 0.9179], ["In", "2f", 0.25, 0.5, 0.6494]], "relaxed_in": "r²SCAN", "starting_structure": "a calculated one from the Materials Project"}, "ground_state": {"method": "r²SCAN", "program": "dft", "energy_above_hull_meV_per_atom": 23, "magnetic_order": "antiferromagnetic", "kind_of_order_is_decided_in_this_method": false}, "notes_on_the_results": {"notes": ["In r²SCAN the crystal has no gap, so any laser would be in resonance.", "An imaginary frequency means that in r²SCAN the crystal would distort along that vibration. Moving the atoms along the vibration at 76i cm⁻¹ would lower the space group to P2/m.", "Its harmonic spectrum, by frozen waves, has a mode of 80i cm⁻¹ at q = (0, 1/2, 1/2), so the crystal may distort at 0 K, and all of this is for the undistorted structure. r²SCAN can invent an imaginary mode in a magnetic metal: in our test it gave a stable ferromagnet (hcp Co) a large one, in two programs.", "The remaining notes are on the crystal's structure and ground state.", "The magnetic order is undecided, since the lowest states are too close to rank with confidence."]}, "run_times": {"this_property": ["r²SCAN finite-difference Γ-point phonons with their ground state (16 atoms, 330 k-points, spin-polarised): 55 min on 16 vCPUs (AMD EPYC)."]}}